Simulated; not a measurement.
{"formula": "GdTcRhSi2", "space_group": "I-4m2", "property": "Bader charges", "method": {"name": "r²SCAN, with Bader's analysis of the density", "program": "our DFT code", "known_error": "In our tests on over 100 crystals, our DFT code's and VASP's mean charges of an element differed by 0.01 e in the median, and by about 0.3 e at most, in perchlorates, where our DFT code's match a calculation with all the electrons."}, "notes": ["A Bader charge is not an oxidation state: in a salt it's usually smaller, and in an alloy it also counts how the atoms share the space.", "Our own script averages the atoms' charges, and gives any maximum of the density on a bond between two like atoms of a non-metal or metalloid to those atoms.", "Electrons between the atoms, as in an electride, count as an atom's unless the density has a maximum there.", "The remaining notes are on the crystal's structure and ground state.", "r²SCAN can choose the wrong magnetic order in a metal."], "values": {"mean_charges_e": {"Gd": 1.66, "Tc": -0.72, "Rh": -1.14, "Si": 0.1}, "mean_basin_volumes_Å3": {"Gd": 16.8, "Tc": 19.0, "Rh": 19.4, "Si": 14.8}}, "structure": {"cell": {"a": 4.193, "c": 9.651}, "sites": [["Gd", "2a", 0, 0, 0], ["Tc", "2c", 0, 0.5, 0.25], ["Rh", "2d", 0, 0.5, 0.75], ["Si", "4e", 0, 0, 0.3682]], "relaxed_in": "r²SCAN", "starting_structure": "a calculated one from the Open Quantum Materials Database"}, "ground_state": {"method": "r²SCAN", "program": "our DFT code", "energy_above_hull_meV_per_atom": 0, "magnetic_order": "ferromagnetic"}, "run_times": {"this_property": ["Our DFT code, r²SCAN single point with Bader charges (5 atoms, 1,152 k-points, spin-polarised): 1.7 min on 4 vCPUs (Intel Xeon)."]}}